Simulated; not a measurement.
{"formula": "PbEuF7", "space_group": "P2_1", "property": "magnetic ordering temperature, exchange couplings and magnons", "method": {"name": "r²SCAN+U (U = 5.4 eV on Eu) linear response, with a classical Monte Carlo", "program": "The DFT code and UppASD 6.0.2", "known_error": "Our tests had too few crystals with such spins to give its error."}, "notes": ["These values belong to the calculated collinear order, which may well not be the real one, and another order would have others.", "The spins are turned slightly, with all the electrons free to relax, and the energy is mapped on E = −Σ J e·e over pairs of unit vectors, so a positive J favours parallel spins.", "The response is on a k-mesh of 80 points, with 192 empty bands and a smearing of 0.05 eV.", "The Curie–Weiss temperature is much rougher than an ordering temperature, and can have the wrong sign where couplings compete.", "With the same couplings, quantum spins S would have mean-field and Curie–Weiss temperatures (S + 1)/S times as large as these classical ones.", "The model leaves out the spins' dipolar energy, which matters where they order at a few kelvin.", "With a U the couplings and magnons may still be too strong. Classical spins order too low, which can hide that in the temperature.", "The values leave out spin–orbit coupling.", "The remaining notes are on the crystal's structure and ground state.", "r²SCAN puts Eu's filled 4f levels too high, which narrows the gap of a compound of divalent Eu or closes it, and its volume can be 5% too small. It also binds trivalent Eu too weakly, by about 0.6 eV for each Eu atom beyond its usual error, in our test against measurement.", "Beside the open 4f shell of trivalent Ce, Eu or Yb, the gap in r²SCAN usually opens at the 4f levels, and was 4 to 8 times too narrow in our tests on five oxides.", "With spin–orbit coupling a gap in r²SCAN is usually too narrow, so it needn't be nearer the real one than the gap without.", "r²SCAN can choose the wrong magnetic order, or give one to a crystal that really has none."], "caution": "Some of these results are doubtful; see the notes after them.", "values": {"curie_temperature_K": null}, "structure": {"cell": {"a": 6.15, "b": 5.801, "c": 8.375, "beta": 102.25}, "sites": [["Pb", "2a", 0.1892, 0, 0.2717], ["Eu", "2a", 0.344, 0.9918, 0.8113], ["F", "2a", 0.0297, 0.2239, 0.7353], ["F", "2a", 0.0888, 0.7032, 0.7337], ["F", "2a", 0.1241, 0.9857, 0.0197], ["F", "2a", 0.2426, 0.9883, 0.5226], ["F", "2a", 0.3705, 0.3058, 0.2876], ["F", "2a", 0.4693, 0.7954, 0.2893], ["F", "2a", 0.4797, 0.6965, 0.9768]], "relaxed_in": "r²SCAN", "starting_structure": "a guess, made by putting other elements into another crystal's structure, and relaxing or resizing it with learned potentials"}, "ground_state": {"method": "r²SCAN", "program": "dft", "energy_above_hull_meV_per_atom": 6, "magnetic_order": "ferromagnetic", "kind_of_order_is_decided_in_this_method": false}, "notes_on_the_results": {"notes": ["None of the figures below is given as a value, since its Eu has the moment of the trivalent ion, whose real orbital moment cancels its spin, so that the real crystal may lack the model's spins on Eu.", "In this calculation it is an insulator. Its spins are Eu 6.00 μB, with what they induce around them.", "The chief couplings in meV, each with the first atom's number of such neighbours: Eu–Eu −0.23 (2 at 4.42 Å).", "All of one atom's couplings add up to: Eu −0.46 meV. The model fades them out between 7 and 14 Å, and each sum is of the faded ones, though the chief couplings are given whole.", "Cooled in UppASD, the model ends in another collinear order, 0.47 meV per spin below this order. In that state the Eu–Eu pairs at 4.42 Å that are parallel in this order have a mean cosine of −1.00, and the Eu–Eu pairs at 6.64 Å that are parallel in this order have a mean cosine of −1.00.", "In a classical Monte Carlo (UppASD) the cooled state orders at 0.50 K, against 1.9 K in mean field. That state isn't the collinear order that was calculated. Couplings from small turns may not hold so far from the calculated order, so they suggest only that turning some spins would lower it. The Curie–Weiss temperature is −1.8 K for these classical spins.", "In our tests this response put near neighbours' couplings up to about 4 meV too far in favour of the order that it started from. With couplings as weak as these, that can decide whether the order is stable, and raise its temperature and its magnons' energies and speeds.", "The remaining notes are on the crystal's structure and ground state.", "The crystal lies 6 meV per atom above another structure of this formula, one built by analogy with a form of EuSnF₇, in space group P2_1/c.", "Its Eu has a moment of about 6 μB, which marks it as trivalent, or nearly so. The real trivalent ion has no moment in its ground state, since its orbital moment, which is left out here, cancels its spin. r²SCAN also puts its one empty majority-spin 4f level at or just above the Fermi level, which closes any real gap or makes it far too narrow.", "The magnetic order is undecided, since the lowest states are too close to rank with confidence."]}, "run_times": {"this_property": ["r²SCAN+U single point (18 atoms, 60 k-points, spin-polarised, light settings): 17 s on 16 vCPUs (Intel Xeon).", "r²SCAN+U single point with exchange couplings (18 atoms, 80 k-points, spin-polarised): 8.8 min on 16 vCPUs (Intel Xeon).", "UppASD, classical Heisenberg Monte Carlo temperature scan with the model's ground state (2 spins and 78 couplings per cell, supercells of some thousands of spins): 32 s on 16 vCPUs (AMD EPYC).", "Together these used 2.6 vCPU-hours."]}}